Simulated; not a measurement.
{"formula": "La2Pd6GaB", "space_group": "Pmmn", "property": "electric field gradients and quadrupole couplings", "method": {"name": "r²SCAN", "program": "our DFT code", "known_error": "In our tests on 74 crystals, 83 quadrupole couplings of various elements lay typically 10% from the measured ones, and within 25% four times in five, though small ones can be far off."}, "notes": ["The gradients are for atoms at rest. Vzz is the tensor's principal value of largest size. A coupling is the size of eQVzz/h, for the isotope's tabulated quadrupole moment Q (Stone, IAEA, INDC(NDS)-0833, 2021). A site's number counts its element's sites in the structure's order."], "caution": "Some of these results are doubtful; see the notes after them.", "values": {"sites": {"La": {"Vzz_1e21_V_per_m2": -1.37, "asymmetry": 0.58, "isotope": "139La", "quadrupole_coupling_size_MHz": 6.81, "highest_NQR_line_MHz": 1.41}, "Pd1": {"Vzz_1e21_V_per_m2": -8.77, "asymmetry": 0.62, "isotope": "105Pd", "quadrupole_coupling_size_MHz": 140, "highest_NQR_line_MHz": 39.4}, "Pd2": {"Vzz_1e21_V_per_m2": 6.81, "asymmetry": 0.98, "isotope": "105Pd", "quadrupole_coupling_size_MHz": 109, "highest_NQR_line_MHz": 28.9}, "Pd3": {"Vzz_1e21_V_per_m2": -10.7, "asymmetry": 0.97, "isotope": "105Pd", "quadrupole_coupling_size_MHz": 170, "highest_NQR_line_MHz": 45.3}, "Ga": {"Vzz_1e21_V_per_m2": -8.93, "asymmetry": 0.08, "Vzz_axis": "along c", "isotope": "69Ga", "quadrupole_coupling_size_MHz": 36.9, "highest_NQR_line_MHz": 18.5}, "B": {"Vzz_1e21_V_per_m2": -0.13, "asymmetry": 0.63, "isotope": "11B", "quadrupole_coupling_size_MHz": 0.126, "highest_NQR_line_MHz": 0.067}}}, "structure": {"origin_choice": 2, "cell": {"a": 5.764, "b": 8.735, "c": 7.316}, "sites": [["La", "4e", 0.25, 0.5301, 0.2169], ["Pd", "4e", 0.25, 0.5084, 0.6521], ["Pd", "4f", 0.0135, 0.25, 0.5122], ["Pd", "4f", 0.5057, 0.25, 0.1028], ["Ga", "2a", 0.25, 0.25, 0.8221], ["B", "2b", 0.25, 0.75, 0.6848]], "relaxed_in": "r²SCAN", "starting_structure": "a calculated one from the Alexandria database"}, "ground_state": {"method": "r²SCAN", "program": "our DFT code", "energy_above_hull_meV_per_atom": 68, "magnetic_order": "none"}, "notes_on_the_results": {"notes": ["By Löwdin's projections, Ga's p orbital along the axis of Vzz holds 0.98 electrons, and the two across it 0.74 each on average. These counts move charge from anions to cations, so they compare only between sites with like neighbours, and to about 0.03 electron. In our tests such counts followed large changes of a gradient, but not always those of about 10%.", "The gradient at Pd1, Pd2 and Pd3 is what is left of large parts that cancel. In our repeats of gradients over 0.3 × 10²¹ V/m² that passed our other checks, our DFT code's and VASP's sizes differed by over a quarter at 3 of 36 sites of Pd and 12 of 55 of Pt.", "At La, Pd1, Pd2, Pd3 and B, a coarser mesh of k-points may change the gradient by up to a quarter, or by 0.04 × 10²¹ V/m² where it is small.", "Where the asymmetry is near 1, Vzz's sign and axis say little."]}, "run_times": {"this_property": ["Our DFT code, r²SCAN single point with electric field gradients, 2 runs (20 atoms): 15 s (240 k-points) and 45 s (540 k-points) on 16 vCPUs.", "Our DFT code, r²SCAN single point (20 atoms, 240 k-points): 37 s on 16 vCPUs (Intel Xeon).", "Together these used 26 vCPU-minutes."]}}